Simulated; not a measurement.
{"formula": "CoNi3Cu2", "space_group": "P-3m1", "property": "plasma frequency and Fermi velocity", "method": {"name": "r²SCAN", "program": "The DFT code and BoltzTraP2 26.3.1", "known_error": "In our tests on 28 metals, its plasma frequencies missed the measured ones by 13% in the median and were mostly too high, most of all in the magnets Fe and FeSn, at 1.7 and 2.6 times the measured."}, "notes": ["BoltzTraP2 interpolated the bands from 1238 irreducible k-points. The sums over the Fermi surface are at 300 K, without spin–orbit coupling. The plasma frequency is Drude's, unscreened. All electrons are taken to have one mean free path λ, which isn't calculated. Correlations that make electrons heavier are left out.", "These are the figures of the magnetic order that is given, and can change much with that order.", "The remaining notes are on the crystal's structure and ground state.", "r²SCAN puts the magnetic metals Cr, Fe and Co too low in energy beside many of their compounds, so one that has been made can seem unstable, most of all where that element is among its competing phases.", "r²SCAN can give a metal moments that are too large, or that the real one lacks, and can choose the wrong order."], "caution": "The crystal's structure or ground state is in some doubt; see the notes after the results.", "structure": {"cell": {"a": 4.957, "c": 6.147}, "sites": [["Co", "2d", "1/3", "2/3", 0.3424], ["Ni", "6i", 0.167, 0.833, 0.6628], ["Cu", "1a", 0, 0, 0], ["Cu", "3e", 0.5, 0, 0]], "relaxed_in": "r²SCAN", "starting_structure": "a calculated one from the Alexandria database"}, "values": {"plasma_frequency_eV": 6.02, "rms_fermi_velocity_1e5_m_per_s": 3.97, "resistivity_times_mean_free_path_1e-16_ohm_m2": 8.08, "lowest_plasma_frequency_eV": 5.77, "highest_plasma_frequency_eV": 6.14, "resistivity_times_mean_free_path_along_best_axis_1e-16_ohm_m2": 7.46, "resistivity_times_mean_free_path_along_worst_axis_1e-16_ohm_m2": 9.69, "spin_polarisation_of_current_percent": 65}, "ground_state": {"method": "r²SCAN", "program": "dft", "energy_above_hull_meV_per_atom": 59, "magnetic_order": "ferromagnetic", "kind_of_order_is_decided_in_this_method": false}, "notes_on_the_results": {"notes": ["The plasma frequency is 6.14 eV in the ab plane and 5.77 along c, with a root mean square of 6.02.", "The resistivity times λ is 7.46 × 10⁻¹⁶ Ω m² in the ab plane and 9.69 along c, with a harmonic mean of 8.08.", "The mean plasma frequency is 5.46 eV for the majority spin and 2.53 eV for the minority spin, which add in squares. In these sums the two spins have 0.15 and 0.81 states per eV and atom, with root-mean-square velocities of 9.18 and 1.82 × 10⁵ m/s. With one relaxation time, the current's spin polarisation is 65%, in favour of the majority spin.", "The remaining notes are on the crystal's structure and ground state.", "The magnetic order is undecided, since the lowest states are too close to rank with confidence."]}, "run_times": {"this_property": ["r²SCAN single point with band energies, 11 runs (12 atoms, 800 k-points, spin-polarised): from 14 s (bands at 94 k-points) to 59 s (bands at 310 k-points) on 16 vCPUs, summing to 5.9 min.", "BoltzTraP2, band interpolation and Boltzmann transport, 4 runs (12 atoms, 20 bands): from 47 s (94 irreducible k-points) to 55 s (1,238 irreducible k-points) on 4 vCPUs, summing to 3.5 min.", "Together these used 1.8 vCPU-hours."]}}